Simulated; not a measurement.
{"formula": "Y2MgRh2", "space_group": "Immm", "property": "optical response and colour of a metal", "method": {"name": "r²SCAN", "program": "dft", "known_error": "In our tests on 21 metals, its reflectance near 633 nm missed the measured one by 4 percentage points in the median, but by 19 to 28 in copper, TiN and AuAl₂, and in an earlier test by 38 in VN."}, "notes": ["The spectrum is that of independent particles, without local fields or spin–orbit coupling. The free electrons' damping isn't calculated, but taken as 0.1 eV. The transitions between bands are smeared by 0.1 eV, and their lifetimes, which would smooth peaks and dips, are left out.", "A reflectance is a flat surface's at normal incidence, and the colour is that of its mirror reflection in daylight. They and ε are means over polarisations. The film is free-standing and has that mean ε, and the sunlight is AM1.5G. The sphere is far smaller than the wavelength, and a value for a range is a mean over photon energy. The dip is the lowest clear local minimum from 390 to 750 nm, and its place is only rough.", "The lowest plasmon is taken as the first energy at which ε₁ rises through zero with an ε₂ under 2, or under 5 if that zero is sharp. The strongest peak of energy loss can lie far higher. Over 8 eV ε₁ often grazes zero, so the plasmon can be many eV wide, and another zero could have counted. Its energy hasn't been tested against measurement."], "values": {"unscreened_plasma_energy_of_free_electrons_eV": 4.08, "least_unscreened_plasma_energy_over_polarisations_eV": 3.62, "polarisation_of_plasmon_and_onset": "along a", "lowest_plasmon_eV": 9.1, "interband_onset_eV": null, "reflectance_percent": {"450 nm": 47, "550 nm": 47, "633 nm": 51, "650 nm": 51}, "permittivity_at_633_nm": {"ε1": 1.1, "ε2": 16}, "dip_in_reflectance": {"wavelength_nm": 480, "reflectance_percent": 45}, "interband_ε2": {"0.5 eV": 34, "0.75 eV": 45, "1 eV": 28, "1.25 eV": 18, "1.5 eV": 17, "2 eV": 16, "3 eV": 17, "5 eV": 7.1}, "colour_CIELAB": {"L*": 74, "a*": 3, "b*": 1, "C*": 3}, "sunlight_absorbed_by_an_opaque_piece_percent": 45, "daylight_through_a_10_nm_film_percent": 31, "width_of_hyperbolic_range_eV": 0.0, "absorption_of_a_small_sphere_in_water_um2_per_um3": {"400 to 700 nm": 16, "700 to 1350 nm": 6.7}, "mean_interband_ε2_from_800_to_2500_nm": 29}, "structure": {"cell": {"a": 4.214, "b": 5.957, "c": 8.29}, "sites": [["Y", "4i", 0, 0, 0.2977], ["Mg", "2b", 0, 0.5, 0.5], ["Rh", "4g", 0, 0.2704, 0]], "relaxed_in": "r²SCAN", "starting_structure": "a calculated one from the Alexandria database"}, "ground_state": {"method": "r²SCAN", "program": "dft", "energy_above_hull_meV_per_atom": 2, "magnetic_order": "none"}, "notes_on_the_results": {"notes": ["The free electrons' plasma energy is 4.08 eV (4.6 along a, 3.9 along b and 3.6 along c). The plasmon is given for light polarised along a, where the crystal conducts best. That polarisation's ε₁ first rises through zero at 2.51 eV, but with an ε₂ of 12 that is too damped to count as a plasmon. The lowest zero that is sharp, or has little loss, is the plasmon at 9.10 eV.", "Up to 8 eV, the mean ε₂ of the transitions between bands has local peaks of 45 at 0.8 eV and 18 at 3.1 eV. For light polarised along a, the ε₂ of the transitions between bands is already over 1 at 0.3 eV, the lowest energy that is looked at, so no onset is given. A clear window, in which it stays under 1 just above the plasmon, is looked for only where the plasmon lies under 5 eV.", "At 633 nm, by axis, ε is −4.6 + 13i along a, 3.0 + 21i along b and 4.8 + 15i along c. Depending on the polarisation, it reflects 55% along a, 53% along b and 45% along c, a contrast of 10 points.", "The absorption of a small sphere of it in water has no strong, clear peak between 0.5 and 5 eV, but rises to 74 μm² per μm³ by 5 eV. The sphere's plasmon needs ε₁ near −3.5 and a small ε₂.", "From 1.28 eV to 2.56 eV, ε₁ is negative for one polarisation and positive for another, and that is the widest of several such stretches. But to count as hyperbolic it has to be larger in size than ε₂ in both, and no such range is 0.05 eV wide. Within that stretch it comes nearest at 1.76 eV, where ε is −6.9 + 15i along a, 5.6 + 20i along b and 6.0 + 15i along c."]}, "run_times": {"this_property": ["r²SCAN single point with independent-particle optics (5 atoms, 600 k-points, 51 empty bands): 5.9 min on 4 vCPUs (AMD EPYC)."]}}